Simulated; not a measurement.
{"formula": "ZnAl2Br8", "space_group": "C2/m", "property": "relaxed structure and formation energy", "method": {"name": "r²SCAN+rVV10", "program": "dft", "known_error": "On crystals of molecules or chains in our tests, it missed measured formation enthalpies by 0.07 eV per atom and volumes by 3% on average. Its competing phases and elements may have used any of our builds. Put on one zero, their energies agreed within 0.13 meV per atom in nine of ten, but about one magnetic run in fifty ended in another state."}, "notes": ["A learned potential took the relaxation's first steps, and DFT finished it. No distortion of lower symmetry was looked for, except any that an order of spins or orbitals brings, so the crystal may be unstable against one.", "The hull is built from a list of measured and predicted phases of these elements, in the same method. Most of those were relaxed by a learned potential and then loosely by DFT, which in a few left the potential's cell as it was.", "A label such as Br1 counts that element's sites, in the structure's order.", "The formation energy is relative to hcp Zn, fcc Al and solid Br₂.", "Our list of phases has no other structure of this formula, so none was compared.", "The gap of a halide in r²SCAN+rVV10 is typically 25 to 35% too narrow, by our tests."], "caution": "Some of these results are doubtful; see the notes after them.", "values": {"formation_energy_eV_per_atom": -1.161, "energy_above_hull_meV_per_atom": 21, "cohesive_energy_eV_per_atom": 3.07, "band_gap_eV": 3.86, "gap_is_direct": true, "least_direct_gap_eV": 3.86, "density_g_per_cm3": 3.81, "volume_Å3_per_atom": 30.05, "magnetic_order": "none", "dimensions_of_bonding": 1, "is_polar": false, "nearest_neighbours_Å": {"Al–Br": 2.26, "Zn–Br": 2.59}, "neighbours": {"Zn": "6 Br (4 at 2.59 and 2 at 2.72 Å) [ZnBr₆ octahedron]", "Al": "4 Br (1 at 2.26, 1 at 2.32 and 2 at 2.35 Å) [AlBr₄ tetrahedron, angles 99 to 113°]", "Br1": "1 Al at 2.32 Å and 1 Zn at 2.72 Å (Al–Br–Zn 125°)", "Br2": "1 Al at 2.26 Å", "Br3": "1 Al at 2.35 Å and 1 Zn at 2.59 Å (Al–Br–Zn 86°)"}, "shortest_distances_of_other_pairs_Å": {"Zn–Al": 3.36}, "lowest_mixture_of_other_formulas": [{"formula": "AlBr3", "space_group": "C2/m", "share_of_atoms": 0.727, "formation_energy_eV_per_atom": -1.246, "structure_is_by_analogy": true}, {"formula": "ZnBr2", "space_group": "I4_1/acd", "share_of_atoms": 0.273, "formation_energy_eV_per_atom": -1.011, "structure_is_from": "the Materials Project"}], "energy_above_that_mixture_meV_per_atom": 21}, "structure": {"cell": {"a": 13.243, "b": 8.01, "c": 6.235, "beta": 91.68}, "sites": [["Zn", "2a", 0, 0, 0], ["Al", "4i", 0.1758, 0, 0.6233], ["Br", "4i", 0.1716, 0, 0.2517], ["Br", "4i", 0.34, 0, 0.732], ["Br", "8j", 0.0839, 0.2232, 0.764]], "relaxed_in": "r²SCAN+rVV10", "before_relaxation": {"source": "a calculated one from the Alexandria database", "space_group": "C2/m", "cell": {"a": 12.42, "b": 10.413, "c": 6.385, "beta": 93.32}, "sites": [["Zn", "2a", 0, 0, 0], ["Al", "4i", 0.1962, 0, 0.6489], ["Br", "4i", 0.1873, 0, 0.2831], ["Br", "4i", 0.3721, 0, 0.7656], ["Br", "8j", 0.0961, 0.1728, 0.7833]]}}, "notes_on_the_results": {"notes": ["The crystal's relaxation moved far from the starting structure.", "Through its 6 Br, Zn shares edges with 2 Al, and corners with 2 Al. Through its 4 Br, Al shares an edge with 1 Zn, and a corner with 1 Zn.", "The strongest bonds, judged by their lengths, form chains, and the shortest contact between those is Br–Br at 3.92 Å.", "The AlBr₃ in the mixture lies 26 meV per atom below a measured form, which is in space group P2_1/c (COD 1557154).", "No moments survive from a start with parallel spins.", "The band gap is direct, at Γ. The valence bands are as high at a point near k = (0.33, 0, 0.12), to within 0.01 eV. Here k is in the reciprocal axes of the conventional cell."]}, "run_times": {"relaxation_and_ground_state": ["The learned potential PET-MAD, first guess at the structure, which DFT may not use (11 atoms): 18 s on 4 vCPUs (Intel Xeon).", "r²SCAN+rVV10 single point (11 atoms, 30 k-points, spin-polarised): 7 s on 4 vCPUs (AMD EPYC).", "r²SCAN+rVV10 relaxation, 3 runs (11 atoms): from 7 s (30 k-points, 9 steps) to 18 s (120 k-points, 2 steps) on 16 vCPUs, summing to 33 s.", "r²SCAN+rVV10 single point with band energies (11 atoms, 30 k-points, bands at 68 k-points): 5 s on 16 vCPUs (Intel Xeon).", "r²SCAN+rVV10 single point with band energies (11 atoms, 30 k-points, bands at 6 k-points): 8 s on 4 vCPUs (Intel Xeon).", "Together these used 12 vCPU-minutes."]}}